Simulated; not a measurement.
{"layers_of": "Zr", "formula": "Zr", "series": "Only the coverage changes.", "face": "ZrSi₂(021)", "about": "Part of a network of reactions for the thermal atomic layer deposition of ZrSi2 on itself. The slab was cut from the crystal at rev-vdW-DF2's lattice (a = 3.698, b = 14.789, c = 3.674 Å), and is 8.9 Å thick, with its lowest 56% of atoms held and Si outermost. In rev-vdW-DF2 it had the lowest surface energy, by only 2.8%, of 36 endings of 9 low-index faces that aren't polar, each in its smallest cell, at chemical potentials midway between those of the film's equilibria with its two neighbouring solids. In rev-vdW-DF2's tests of this slab with Cl, CO and an adatom, a finer k-mesh than the energies' moved an energy of adsorption by up to 0.02 eV (1.3%), a wider cell (where the site was the same) by 0.03 eV (2.3%), and more held layers by 0.10 eV (7.1%), where the percentages are of those energies' mean size. By rev-vdW-DF2's static energies this ending would take up more Si even at the film's Si-poor limit, so a lone fragment here binds to a face that would probably be partly covered.", "method": "Plane-wave PAW DFT in our DFT code. rev-vdW-DF2 made the structures and vibrations, from starts that learned potentials proposed, and r²SCAN+rVV10, optB88-vdW and RPBE are single points on those structures. optB88-vdW is close kin to rev-vdW-DF2, so their agreement shows little. RPBE has no dispersion, so it binds large fragments too weakly, to the slab and to each other. A star marks what is adsorbed. Energies are electronic, with no zero-point energy unless they say so. PET-MAD ran with D3 dispersion. The slab is Zr18Si36, with its lowest 30 atoms held, in a cell of 0.92 nm² by 25 Å, with a dipole correction. Its k-mesh is 2×2 shifted for structures and 3×3 for energies, which are extrapolated from a Gaussian smearing of 0.2 eV. Each energy had a search for lower electronic states. rev-vdW-DF2's also tested for a magnet, and the other methods have spin only where it found one. Each layer is the lowest that was found with every copy whole and touching the slab, and with no atom of the slab over about 1.8 Å from its site. It has to repeat with the cell, so an order that doesn't fit is missed. Copies may not come within bonding distance, of about 1.25 single bonds, except by metal, Si or B atoms, or as bare P. Nothing here tests a layer against breaking up, or against a compound of the film.", "known_errors": ["Against 9 binding energies of H, O and small molecules on Ru, Rh and Ir, derived from measurements, the mean absolute error was 0.33 eV (29% of the mean size) in rev-vdW-DF2, 0.49 (43%) in r²SCAN+rVV10, 0.33 (29%) in optB88-vdW and 0.29 (25%) in RPBE. In rev-vdW-DF2, all of them were too strong. RPBE's error is mostly that of NH₃ and two alkanes, which it binds too weakly or not at all. In rev-vdW-DF2, 7 differences between them of over 0.2 eV (0.61 on average) were 25% off, and 100% had the right sign. So rev-vdW-DF2 missed our pass mark (0.2 eV and 25%, with differences under 50% off and 85% right in sign). Trends between faces are barely tested. No measured case had a halogen, a precursor or a large ligand, or was on Mo or a compound.", "Against the 7 densest layers seen in vacuum on Ru and Rh, the mean absolute error was 0.10 of a layer (17% of the mean size) in rev-vdW-DF2, 0.14 (23%) in r²SCAN+rVV10, 0.10 (17%) in optB88-vdW and 0.08 (14%) in RPBE. Ours end where one more molecule binds by under 30 kT, partly at assumed temperatures, and Cl's and Br's were 56% and 31% too dense in rev-vdW-DF2, though slow sticking may limit the measured ones. Against 2 measured falls of binding with coverage on Ru, the mean absolute error was 0.18 eV (41% of the mean size) in rev-vdW-DF2, 0.15 (34%) in r²SCAN+rVV10, 0.18 (40%) in optB88-vdW and 0.07 (16%) in RPBE. So rev-vdW-DF2 met our pass mark (20% in the layers, and 0.2 eV and 50% in the falls). No measured case was of a large ligand, or on Mo or a compound.", "For 42 random fragments and faces, a search twice as long from another seed differed by 0.010 eV a copy on average over 216 counts (4% of their mean change with coverage), and 0.24 at worst, where no atom of the slab had moved by over 0.8 Å. Where one had, it was 0.037 eV a copy on average over 69 counts (11% of their mean change with coverage), and 0.23 at worst.", "In 54 random cases with no spin in the narrower cells, VASP's r²SCAN+rVV10 gave the changes in a copy's mean energy with coverage within 0.011 eV of this program's on average (2.4% of their mean size), and 0.05 eV at worst."], "search": "At each count the learned potential PET-MAD began 64 to 80 relaxations, of ordered and random arrangements and of changes to the lowest. Another learned potential also ranked the lowest, with short anneals. DFT relaxed up to 4 of each count, and a lower one may exist.", "reaction": "Zr(solid) → Zr*", "how_to_read": "A further copy's energy is the mean for those added since the row before. Structures have z from the clean slab's highest atom. Only the last listed copy vibrates, with everything else still, and it needn't be a typical one.", "clean_face_in_rev-vdW-DF2": {"sides_Å": [[9.95, 0.0], [-3.76, 9.21]], "repeats_of_its_smallest_cell": 3, "work_function_eV": 4.95, "highest_atoms_Å": "Si 7.22 1.83 -2.34; Si -0.66 4.90 -2.34; Si 1.40 7.97 -2.34; Si 4.32 6.01 -1.93; Si -3.57 9.08 -1.93; Si 2.26 2.94 -1.93; Zr 6.62 4.46 -1.29; Zr -1.27 7.53 -1.29; Zr 4.56 1.40 -1.29; Zr -0.40 2.49 -1.06; Zr 1.67 5.56 -1.06; Zr 3.73 8.63 -1.06; Si 3.88 4.08 -0.41; Si 5.93 7.15 -0.41; Si 1.81 1.01 -0.41; Si 7.02 1.96 0.00; Si -0.86 5.03 0.00; Si 1.20 8.10 0.00"}, "layers": [{"copies": 1, "per_nm²": 1.1, "each_further_copy_eV": {"rev-vdW-DF2": -0.42, "r²SCAN+rVV10": -0.54, "optB88-vdW": -0.37, "RPBE": -0.44, "range": "0.17 eV, 38% of their mean size (0.17 eV without RPBE)", "signs": "agree"}, "in_rev-vdW-DF2": {"copies_by_their_bonds": {"Zr to 4 Si and 3 Zr": 1}, "bonds_to_the_slab_Å": {"Zr–Si": "2.60 to 3.04", "Zr–Zr": "3.00 to 3.77"}, "mean_bader_charge_e": 1.01, "work_function_eV": 4.15, "largest_move_of_a_slab_atom_Å": 0.22, "the_last_copy's_wavenumbers_cm-1": "128 170 177", "structure_Å": "Zr 3.84 6.33 0.62"}}, {"copies": 2, "per_nm²": 2.2, "each_further_copy_eV": {"rev-vdW-DF2": -0.07, "r²SCAN+rVV10": -0.1, "optB88-vdW": -0.02, "RPBE": -0.05, "range": "0.08 eV, of values near zero (0.08 eV without RPBE)", "signs": "too near zero to tell"}, "mean_of_all_copies_eV": {"rev-vdW-DF2": -0.24, "r²SCAN+rVV10": -0.32, "optB88-vdW": -0.2, "RPBE": -0.24}, "in_rev-vdW-DF2": {"copies_by_their_bonds": {"Zr to 4 Si and 3 Zr": 2}, "bonds_to_the_slab_Å": {"Zr–Si": "2.59 to 3.06", "Zr–Zr": "2.97 to 3.83"}, "to_the_nearest_other_copy_Å": "3.75", "contacts_of_bonding_length_between_copies": {"Zr–Zr": 1}, "mean_bader_charge_e": 0.95, "work_function_eV": 3.65, "largest_move_of_a_slab_atom_Å": 0.38, "the_last_copy's_wavenumbers_cm-1": "123 162 168", "structure_Å": "Zr 5.90 9.43 0.64; Zr 3.81 6.32 0.64"}}, {"copies": 3, "per_nm²": 3.3, "each_further_copy_eV": {"rev-vdW-DF2": 0.03, "r²SCAN+rVV10": 0.05, "optB88-vdW": 0.09, "RPBE": 0.08, "range": "0.06 eV, of values near zero (0.06 eV without RPBE)", "signs": "too near zero to tell"}, "mean_of_all_copies_eV": {"rev-vdW-DF2": -0.15, "r²SCAN+rVV10": -0.2, "optB88-vdW": -0.1, "RPBE": -0.14}, "in_rev-vdW-DF2": {"copies_by_their_bonds": {"Zr to 4 Si and 2 Zr": 3}, "bonds_to_the_slab_Å": {"Zr–Si": "2.62 to 3.05", "Zr–Zr": "2.97"}, "to_the_nearest_other_copy_Å": "3.70", "contacts_of_bonding_length_between_copies": {"Zr–Zr": 3}, "mean_bader_charge_e": 0.89, "work_function_eV": 3.46, "largest_move_of_a_slab_atom_Å": 0.3, "the_last_copy's_wavenumbers_cm-1": "118 153 154", "structure_Å": "Zr 3.77 6.38 0.69; Zr 9.59 0.24 0.69; Zr 1.70 3.31 0.69"}}, {"copies": 5, "per_nm²": 5.5, "each_further_copy_eV": {"rev-vdW-DF2": 0.05, "r²SCAN+rVV10": -0.01, "optB88-vdW": 0.06, "RPBE": -0.05, "range": "0.11 eV, of values near zero (0.07 eV without RPBE)", "signs": "differ, but only by RPBE's"}, "mean_of_all_copies_eV": {"rev-vdW-DF2": -0.07, "r²SCAN+rVV10": -0.12, "optB88-vdW": -0.04, "RPBE": -0.1}, "in_rev-vdW-DF2": {"copies_by_their_bonds": {"Zr to 4 Si and 2 Zr": 3, "Zr to 2 Si and 1 Zr": 2}, "bonds_to_the_slab_Å": {"Zr–Si": "2.58 to 2.99", "Zr–Zr": "2.95 to 3.26"}, "to_the_nearest_other_copy_Å": "2.99 to 3.04", "contacts_of_bonding_length_between_copies": {"Zr–Zr": 7}, "mean_bader_charge_e": 0.66, "work_function_eV": 3.38, "largest_move_of_a_slab_atom_Å": 0.23, "the_last_copy_is_bonded": "Zr to 2 Si and 1 Zr", "the_last_copy's_wavenumbers_cm-1": "111 138 165", "structure_Å": "Zr 1.61 3.53 0.87; Zr 3.60 6.49 0.90; Zr 9.35 0.25 0.88; Zr 0.76 6.29 1.83; Zr 2.71 9.20 1.83"}}, {"copies": 6, "per_nm²": 6.6, "each_further_copy_eV": {"rev-vdW-DF2": -0.33, "r²SCAN+rVV10": -0.34, "optB88-vdW": -0.24, "RPBE": -0.27, "range": "0.10 eV, 34% of their mean size (0.10 eV without RPBE)", "signs": "agree"}, "mean_of_all_copies_eV": {"rev-vdW-DF2": -0.11, "r²SCAN+rVV10": -0.16, "optB88-vdW": -0.07, "RPBE": -0.13}, "in_rev-vdW-DF2": {"copies_by_their_bonds": {"Zr to 2 Si and 2 Zr": 3, "Zr to 4 Si and 2 Zr": 2, "Zr to 3 Si and 3 Zr": 1}, "bonds_to_the_slab_Å": {"Zr–Si": "2.59 to 2.95", "Zr–Zr": "3.00 to 3.67"}, "to_the_nearest_other_copy_Å": "2.99 to 3.33", "contacts_of_bonding_length_between_copies": {"Zr–Zr": 10}, "mean_bader_charge_e": 0.62, "work_function_eV": 3.53, "largest_move_of_a_slab_atom_Å": 0.28, "the_last_copy_is_bonded": "Zr to 2 Si and 2 Zr", "the_last_copy's_wavenumbers_cm-1": "120 157 162", "structure_Å": "Zr 1.61 3.36 0.83; Zr 5.40 3.46 1.65; Zr 4.16 6.12 0.85; Zr 7.09 5.97 1.65; Zr 9.51 0.31 0.83; Zr 8.38 3.28 1.81"}}, {"copies": 8, "per_nm²": 8.7, "each_further_copy_eV": {"rev-vdW-DF2": -0.4, "r²SCAN+rVV10": -0.47, "optB88-vdW": -0.37, "RPBE": -0.43, "range": "0.10 eV, 24% of their mean size (0.10 eV without RPBE)", "signs": "agree"}, "mean_of_all_copies_eV": {"rev-vdW-DF2": -0.19, "r²SCAN+rVV10": -0.24, "optB88-vdW": -0.15, "RPBE": -0.2}, "in_rev-vdW-DF2": {"copies_by_their_bonds": {"Zr to 2 Si and 2 Zr": 5, "Zr to 4 Si and 2 Zr": 3}, "bonds_to_the_slab_Å": {"Zr–Si": "2.58 to 3.05", "Zr–Zr": "3.04 to 3.84"}, "to_the_nearest_other_copy_Å": "3.03 to 3.27", "contacts_of_bonding_length_between_copies": {"Zr–Zr": 18}, "mean_bader_charge_e": 0.57, "work_function_eV": 3.74, "largest_move_of_a_slab_atom_Å": 0.2, "the_last_copy_is_bonded": "Zr to 2 Si and 2 Zr", "the_last_copy's_wavenumbers_cm-1": "105 141 148", "structure_Å": "Zr 1.53 3.39 0.93; Zr 9.48 0.31 0.98; Zr 3.63 6.51 0.93; Zr 0.59 6.28 1.92; Zr 8.56 3.31 1.91; Zr 6.35 0.03 1.91; Zr -0.69 9.01 1.66; Zr 7.53 6.44 1.66"}}, {"copies": 9, "per_nm²": 9.8, "each_further_copy_eV": {"rev-vdW-DF2": -0.95, "r²SCAN+rVV10": -1.44, "optB88-vdW": -0.86, "RPBE": -1.09, "range": "0.58 eV, 53% of their mean size (0.58 eV without RPBE)", "signs": "agree"}, "mean_of_all_copies_eV": {"rev-vdW-DF2": -0.27, "r²SCAN+rVV10": -0.37, "optB88-vdW": -0.22, "RPBE": -0.3}, "in_rev-vdW-DF2": {"copies_by_their_bonds": {"Zr to 2 Si and 2 Zr": 6, "Zr to 4 Si and 2 Zr": 3}, "bonds_to_the_slab_Å": {"Zr–Si": "2.62 to 3.00", "Zr–Zr": "3.09 to 3.77"}, "to_the_nearest_other_copy_Å": "3.12 to 3.34", "contacts_of_bonding_length_between_copies": {"Zr–Zr": 27}, "mean_bader_charge_e": 0.57, "work_function_eV": 3.91, "moment_of_the_cell_μB": 1.33, "largest_move_of_a_slab_atom_Å": 0.18, "the_last_copy_is_bonded": "Zr to 2 Si and 2 Zr", "the_last_copy's_wavenumbers_cm-1": "66 140 152", "structure_Å": "Zr 1.64 3.35 0.93; Zr 9.52 0.28 0.93; Zr 3.70 6.42 0.93; Zr 0.52 6.33 1.93; Zr 8.41 3.26 1.93; Zr 6.34 0.19 1.93; Zr -0.53 9.26 1.68; Zr 7.36 6.19 1.69; Zr 5.30 3.13 1.69"}}, {"copies": 10, "per_nm²": 10.9, "each_further_copy_eV": {"rev-vdW-DF2": 1.05, "r²SCAN+rVV10": 1.65, "optB88-vdW": 1.03, "RPBE": 1.47, "range": "0.62 eV, 48% of their mean size (0.62 eV without RPBE)", "signs": "agree"}, "mean_of_all_copies_eV": {"rev-vdW-DF2": -0.14, "r²SCAN+rVV10": -0.17, "optB88-vdW": -0.1, "RPBE": -0.13}, "in_rev-vdW-DF2": {"copies_by_their_bonds": {"Zr to 2 Si and 2 Zr": 5, "Zr to 4 Si and 2 Zr": 3, "Zr to 2 Si and 1 Zr": 1, "Zr to 1 Si and 1 Zr": 1}, "bonds_to_the_slab_Å": {"Zr–Si": "2.62 to 3.02", "Zr–Zr": "2.93 to 3.84"}, "to_the_nearest_other_copy_Å": "2.54 to 3.38", "contacts_of_bonding_length_between_copies": {"Zr–Zr": 26}, "mean_bader_charge_e": 0.47, "work_function_eV": 4.04, "largest_move_of_a_slab_atom_Å": 0.25, "the_last_copy_is_bonded": "Zr to 2 Si and 2 Zr", "the_last_copy's_wavenumbers_cm-1": "119 142 159", "structure_Å": "Zr 7.04 5.50 1.69; Zr 3.42 0.44 1.69; Zr 5.23 3.03 1.71; Zr 8.41 3.06 1.96; Zr -2.59 7.96 2.24; Zr 1.67 3.32 0.93; Zr 0.15 6.55 1.96; Zr 9.43 0.54 0.90; Zr 3.70 6.44 0.97; Zr 6.45 0.26 1.92"}}, {"copies": 12, "per_nm²": 13.1, "mean_of_all_copies_eV": {"rev-vdW-DF2": -0.02, "r²SCAN+rVV10": -0.02, "optB88-vdW": 0.01, "RPBE": 0.0}, "in_rev-vdW-DF2": {"copies_by_their_bonds": {"Zr to 2 Si and 1 Zr": 4, "Zr to 4 Si and 2 Zr": 2, "Zr to 3 Si and 1 Zr": 2, "Zr to 1 Si": 2, "Zr to 2 Si": 1, "Zr to 4 Si and 3 Zr": 1}, "bonds_to_the_slab_Å": {"Zr–Si": "2.58 to 3.27", "Zr–Zr": "2.89 to 3.83"}, "to_the_nearest_other_copy_Å": "2.74 to 3.10", "contacts_of_bonding_length_between_copies": {"Zr–Zr": 34}, "mean_bader_charge_e": 0.41, "work_function_eV": 3.67, "largest_move_of_a_slab_atom_Å": 1.52, "the_last_copy_is_bonded": "Zr to 1 Si", "the_last_copy's_wavenumbers_cm-1": "94 124 180", "structure_Å": "Zr 1.61 3.30 0.81; Zr -1.74 7.50 1.98; Zr 0.56 8.94 2.99; Zr 5.50 7.71 2.74; Zr 8.72 3.03 1.97; Zr 4.74 2.52 1.70; Zr 6.83 0.02 1.91; Zr 0.87 6.05 2.06; Zr 6.58 5.08 1.84; Zr 3.72 6.17 0.87; Zr 9.89 0.50 0.71; Zr 1.84 1.26 2.94"}}, {"copies": 13, "per_nm²": 14.2, "mean_of_all_copies_eV": {"rev-vdW-DF2": 0.07, "r²SCAN+rVV10": 0.06, "optB88-vdW": 0.09, "RPBE": 0.08}, "in_rev-vdW-DF2": {"copies_by_their_bonds": {"Zr to 1 Si": 4, "Zr to 2 Si and 1 Zr": 2, "Zr to 2 Si and 2 Zr": 1, "Zr to 4 Si and 2 Zr": 1, "Zr to 3 Si and 2 Zr": 1, "Zr to 4 Si and 3 Zr": 1, "Zr to 3 Si and 1 Zr": 1, "Zr to 3 Si and 3 Zr": 1, "Zr to 1 Si and 1 Zr": 1}, "bonds_to_the_slab_Å": {"Zr–Si": "2.54 to 3.03", "Zr–Zr": "2.89 to 3.85"}, "to_the_nearest_other_copy_Å": "2.75 to 3.18", "contacts_of_bonding_length_between_copies": {"Zr–Zr": 38}, "mean_bader_charge_e": 0.4, "work_function_eV": 3.49, "largest_move_of_a_slab_atom_Å": 1.67, "the_last_copy_is_bonded": "Zr to 1 Si and 1 Zr", "the_last_copy's_wavenumbers_cm-1": "73 115 162", "structure_Å": "Zr 4.33 3.94 2.91; Zr 1.21 6.40 1.85; Zr 7.31 6.44 1.74; Zr 1.75 3.35 1.04; Zr 6.96 3.63 1.31; Zr -3.63 9.02 0.79; Zr 5.27 1.10 1.91; Zr -0.65 4.37 3.08; Zr -0.89 8.96 1.73; Zr 7.16 2.08 3.78; Zr -0.07 1.61 2.98; Zr 4.16 6.01 0.81; Zr 4.08 8.33 2.81"}}], "denser_layers": "With 14 copies PET-MAD's relaxations left no such layer: one of the slab's atoms left its site (64 starts). DFT didn't try that count. So the last row is where the search ended, and a real layer may saturate before or after it.", "unevenness": "In rev-vdW-DF2 these counts lie above patches of a thinner and a denser layer: 2 (0.18 eV a cell), 3 (0.46 eV a cell), 5 (1.06 eV a cell), 6 (0.99 eV a cell), 8 (0.70 eV a cell), 10 (0.32 eV a cell). Either the copies gather into islands, or the denser layer rebuilds the face, or the cell or the search missed a lower arrangement.", "lower_structures": ["In rev-vdW-DF2, with 2 in the cell, a start in which one of the slab's atoms left its site ended 0.16 eV a cell lower, so that layer is at best metastable.", "In rev-vdW-DF2, with 12 in the cell, a start in which a copy rose out of contact with the slab ended 0.94 eV a cell lower, so that layer is at best metastable."], "whether_the_methods_agree_on_further_copies": {"margin_eV": 0.05, "on_each_member's_sign": {"agree": 5, "disagree": 1, "too_close_to_tell": 2}, "on_each_pair's_order": {"agree": 25, "disagree": 0, "too_close_to_tell": 3}}, "doubts": ["Some of these results are doubtful; see the notes after them."], "notes_on_the_results": {"doubts": ["The layer of 9 has a moment in r²SCAN+rVV10 and RPBE that differs from rev-vdW-DF2's by over 2 μB, so that energy may include the slab's own magnetism.", "With 12, 13 in the cell, atoms of the slab move by up to 1.7 Å, which the listed structures don't show. So those energies include a lifting of atoms or a rebuilding of the face, which wasn't searched for itself. They can lie several eV a cell above the lowest, so no further copy's energy is listed between such a row and the next."]}, "run_times": ["a search for a fragment's layers with the learned potential PET-MAD (69 atoms): 1,565 s on 16 vCPUs (Intel Xeon).", "anneals by molecular dynamics, and relaxations with a learned potential, and not DFT, 10 runs (55 to 67 atoms): 22 to 89 s each on one shared H100.", "relaxations with a learned potential, and not DFT, 10 runs (55 to 67 atoms): 1 to 2 s each on one shared H100.", "rev-vdW-DF2 relaxation of a slab in our DFT code, 33 runs (54 to 67 atoms): 18 to 343 s each on 16 vCPUs (AMD EPYC, Intel Xeon).", "rev-vdW-DF2 single point on a slab in our DFT code, with a search for lower electronic states, 12 runs (54 to 67 atoms): 11 to 1,207 s each on 16 vCPUs (AMD EPYC, Intel Xeon).", "r²SCAN+rVV10 single point on a slab in our DFT code, with a search for lower electronic states, 11 runs (54 to 67 atoms): 65 to 440 s each on 16 vCPUs (AMD EPYC, Intel Xeon).", "optB88-vdW single point on a slab in our DFT code, with a search for lower electronic states, 11 runs (54 to 67 atoms): 24 to 473 s each on 16 vCPUs (AMD EPYC, Intel Xeon).", "RPBE single point on a slab in our DFT code, with a search for lower electronic states, 11 runs (54 to 67 atoms): 16 to 230 s each on 16 vCPUs (AMD EPYC, Intel Xeon).", "rev-vdW-DF2 force constants of an adsorbate by finite differences in our DFT code, 10 runs (55 to 67 atoms): 50 to 176 s each on 16 vCPUs (AMD EPYC, Intel Xeon)."]}